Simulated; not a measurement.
{"formula": "Cs2WO4", "space_group": "Pnma", "property": "lattice thermal conductivity", "of": {"temperature_K": 300}, "method": {"name": "the phonons' Boltzmann equation by relaxation times, with three-phonon and isotope scattering, and wave-like tunnelling between branches, on forces from r²SCAN", "program": "The DFT code and phono3py 4.13, with our own scripts for the force constants", "known_error": "In our tests near 300 K, some in PBEsol, crystals that were too anharmonic for this method or had imaginary modes came out at 0.3 to 4 times the measured value."}, "notes": ["The crystal is taken as perfectly ordered, and any mixing of its elements on one kind of site, as in a solid solution, would usually lower the conductivity, and greatly if their masses differ widely.", "An element's sites are numbered in the order in which the structure lists them.", "Wavevectors q are in the reciprocal axes of the conventional cell.", "The values leave out spin–orbit coupling.", "The remaining notes are on the crystal's structure and ground state.", "In a wide-gap oxide of Ti, V, Nb, Ta, Mo or W, the gap in r²SCAN is typically 0 to 15% below the measured edge of absorption, by our tests."], "caution": "Some of these results are doubtful; see the notes after them.", "structure": {"cell": {"a": 8.555, "b": 6.575, "c": 11.686}, "sites": [["Cs", "4c", 0.0084, 0.25, 0.208], ["Cs", "4c", 0.3298, 0.25, 0.9163], ["W", "4c", 0.2767, 0.25, 0.5784], ["O", "4c", 0.2056, 0.25, 0.4348], ["O", "4c", 0.4845, 0.25, 0.5792], ["O", "8d", 0.2056, 0.0281, 0.6489]], "relaxed_in": "r²SCAN", "starting_structure": "a calculated one from the Materials Project"}, "values": {"conductivity_W_per_m_K": null}, "ground_state": {"method": "r²SCAN", "program": "dft", "energy_above_hull_meV_per_atom": 0, "magnetic_order": "none"}, "notes_on_the_results": {"notes": ["The conductivity isn't settled, since the fitted force constants give imaginary phonons, among them one of 3i cm⁻¹ at q = (0, 0, 1/3) (in the Brillouin zone of Pnma), moving the atoms mostly along b, with 48% of its kinetic energy on Cs (25% on Cs2 and 24% on Cs1), 34% on W and 18% on O, which may be the fit's error or a real instability.", "With the imaginary modes simply left out, phono3py gives 0.37 W/(m K) at 300 K, as a mean over directions, with principal values from 0.29 to 0.44. That is by relaxation times and tunnelling, and without four-phonon scattering. It may be far off, and counts as no value. In our test in DFT, five real crystals with modes of up to 110i cm⁻¹ came out at 0.3 to 1.9 times their measured conductivities.", "In its harmonic spectrum, by frozen waves, a mode at Γ or on the zone's boundary is too soft, beside the calculation's noise, to be sure of its frequency or that it's real."]}, "run_times": {"this_property": ["Drawing of randomly displaced supercells: 2 s on 4 vCPUs (Intel Xeon).", "r²SCAN single point, 54 runs: from 9 s (84 atoms, 2 k-points) to 41 s (140 atoms, 4 k-points) on 16 vCPUs (AMD EPYC), summing to 17 min.", "r²SCAN DFPT permittivity and Born charges with their ground state (28 atoms, 18 k-points, further k-points of its own for the field's response): 29 s on 16 vCPUs (AMD EPYC).", "phono3py, harmonic phonons, after a fit of force constants to given forces (28 atoms, 175 q-points): 1.8 min on 16 vCPUs (AMD EPYC).", "phono3py, phonon Boltzmann transport by relaxation times with three-phonon scattering, after a fit of force constants to given forces (28 atoms, 175 q-points): 3.0 min on 16 vCPUs (AMD EPYC).", "Together these used 5.9 vCPU-hours."]}}